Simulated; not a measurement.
{"material": "amorphous Ge₁₅Se₈₅", "family": "infrared chalcogenide glasses", "design": {"base": "Se", "second": "Ge", "second_percent": 15, "third": null, "third_percent": 0, "fourth": null, "fourth_percent": 0}, "nominal_atomic_percent": {"Ge": 15.0, "Se": 85.0}, "method": "One cell of this glass, which learned potentials quenched from the melt and DFT then relaxed. One cell's values scatter about the glass's. The melts were cooled under a load, which was chosen to bring six trial glasses near their measured densities. So fast a quench leaves more disorder than a real glass has, and the composition may really crystallise or unmix. VASP then calculated the cells in r²SCAN+rVV10 at one k-point, without spin. A cell counts as relaxed if no force is over 0.15 eV/Å. A learned potential proposes how the ions follow a strain or a field, and directions in which it slides are pinned. That can leave one cell's modulus a fifth too high. The moduli are Voigt's averages, an upper bound. Neighbours are counted within 0.4 Å of the sum of their covalent radii but not across four-membered rings, and their means are over the atoms. The mean bond length averages each kind of bond's median. The formation energy is from the elements' crystals and molecules, whose runs had their own cutoff and k-meshes, with no correction. The electrons' responses are plain r²SCAN's. The spectrum is of independent electrons on a finer mesh, with the empty bands raised by HSE06's shift. Tauc's line is fitted where α is 100,000 to 400,000 per cm. The index is at 1550 nm, from that spectrum alone. The index leaves out the defects' absorption, below the Tauc gap or under 0.25 eV in r²SCAN. A nearly gapless cell's index can be a fifth from the others'.", "check_against_measurements": {"summary": "Against measurements on chalcogenide films and glasses, this method's mean error, and its root-mean-square error in a change, were: density 3% low and 4% (32 cases, and 1 with no value); Young's modulus 14% low and 20% (32 cases); index 7% high and 11% (18 cases); dielectric constant κ 4% high and 24% (8 cases, and 2 with no value); Tauc gap 22% low and 29% (27 cases). Over amorphous materials of all sorts, they were 1% high and 2% for 50 bond lengths, and 1% high and 13% for 53 coordination numbers. Between like materials the Tauc gap did no better than predicting no change. There were too few cases to judge dielectric constant κ. No formation energy or thermal conductivity was compared.", "properties": {"density": {"bar": "met", "least_change_taken_as_resolved": "10%"}, "Young's modulus": {"bar": "missed, with an error in a change of 20%, against a bar of 13% and 44% for predicting no change", "least_change_taken_as_resolved": "22%"}, "refractive index": {"bar": "missed, with an error in a change of 11%, against a bar of 3.5% and 22% for predicting no change", "least_change_taken_as_resolved": "13%"}, "mean bond length": {"bar": "missed, with an error in a change of 2.7% among films, against a bar of 2% and 22% for predicting no change", "least_change_taken_as_resolved": "4%"}, "mean coordination number": {"bar": "missed, with an error in a change of 13% (15% among films), against a bar of 10% and 69% for predicting no change", "least_change_taken_as_resolved": "17%"}}, "failed": {"Tauc gap, between like materials": "an error in a change of 29%, against a bar of 9% and 24% for predicting no change"}}, "atoms_in_the_cell": {"Ge": 15, "Se": 85}, "density_g_per_cm3": 4.34, "youngs_modulus_gpa": 15.702, "mean_coordination": 2.3, "mean_bond_length_angstrom": 2.377, "formation_energy_ev_per_atom": -0.046, "static_dielectric_constant": 8.55, "refractive_index": 2.613, "tauc_gap_ev": 1.547, "bulk_modulus_gpa": 11.254, "shear_modulus_gpa": 6.194, "electronic_dielectric_constant": 6.797, "hse06_gap_between_levels_at_gamma_ev": 1.83, "failures": [], "structure_from_the_learned_potential": {"cubic_cell_side_angstrom": 14.427, "positions_angstrom": {"Ge": [[4.472, 5.692, 3.595], [6.675, 13.539, 1.124], [13.21, 10.078, 2.022], [10.065, 3.893, 10.428], [1.694, 13.745, 9.247], [3.284, 12.956, 6.438], [9.403, 7.669, 6.719], [3.262, 1.431, 11.617], [13.317, 3.627, 6.22], [12.915, 4.764, 3.135], [8.094, 10.423, 0.425], [5.492, 4.764, 0.797], [2.762, 4.114, 13.057], [7.363, 5.866, 9.035], [0.207, 11.085, 5.179]], "Se": [[12.936, 2.69, 8.354], [7.282, 3.613, 14.152], [13.253, 7.864, 1.19], [12.229, 6.36, 12.432], [12.076, 0.989, 2.482], [11.755, 4.437, 1.127], [2.151, 4.738, 6.378], [12.367, 11.766, 5.069], [3.313, 7.759, 10.724], [0.438, 2.21, 5.074], [10.34, 14.29, 3.506], [3.037, 9.258, 0.368], [13.698, 6.996, 3.383], [14.199, 13.221, 0.311], [5.744, 0.756, 2.594], [12.147, 4.662, 9.391], [2.316, 9.801, 11.356], [6.652, 8.898, 12.044], [2.178, 1.345, 8.063], [3.744, 3.895, 2.17], [0.922, 10.464, 3.007], [6.342, 6.409, 2.3], [2.712, 7.179, 1.371], [13.827, 13.389, 8.604], [1.057, 13.277, 5.659], [0.847, 9.441, 6.752], [8.647, 5.43, 7.101], [10.769, 0.326, 5.858], [14.391, 5.738, 6.264], [2.314, 3.464, 10.801], [6.958, 3.61, 4.28], [12.596, 11.516, 0.207], [11.484, 10.114, 3.67], [6.175, 9.151, 14.334], [3.533, 14.296, 2.832], [12.478, 7.993, 8.554], [9.802, 5.553, 1.922], [10.051, 9.084, 0.772], [6.83, 11.176, 11.456], [11.436, 3.967, 4.844], [10.448, 3.024, 12.586], [5.37, 4.611, 9.297], [8.761, 5.801, 10.951], [6.738, 8.204, 8.946], [4.128, 0.736, 6.784], [7.608, 11.707, 2.344], [12.737, 13.01, 10.684], [0.753, 4.964, 14.016], [4.533, 5.725, 13.265], [9.239, 6.923, 0.151], [8.616, 11.783, 12.873], [6.095, 3.198, 11.109], [14.003, 14.04, 2.467], [3.107, 6.696, 7.262], [4.656, 11.729, 4.972], [9.215, 2.176, 8.963], [8.443, 0.238, 0.007], [1.15, 9.281, 13.319], [8.95, 8.958, 8.679], [5.38, 1.058, 10.554], [11.201, 9.861, 11.901], [13.595, 10.035, 8.33], [1.812, 13.968, 11.589], [0.421, 3.354, 2.999], [9.269, 0.457, 10.578], [3.408, 1.985, 13.921], [3.631, 12.277, 1.564], [8.42, 2.244, 1.274], [11.722, 7.696, 6.317], [3.203, 12.029, 8.627], [11.203, 11.263, 10.06], [9.772, 12.889, 6.823], [6.739, 14.286, 5.373], [11.293, 0.956, 11.643], [8.503, 8.677, 4.751], [5.466, 10.083, 6.57], [13.106, 8.443, 11.559], [13.921, 4.889, 11.921], [7.812, 2.075, 5.696], [4.854, 12.962, 14.125], [2.821, 7.397, 3.751], [6.187, 8.444, 5.113], [5.284, 4.756, 5.612], [1.78, 6.799, 9.26], [7.609, 13.622, 7.474]]}}, "structure_relaxed_by_dft": {"cubic_cell_side_angstrom": 14.398, "positions_angstrom": {"Ge": [[4.401, 5.598, 3.623], [6.641, 13.519, 1.028], [13.223, 9.994, 2.024], [10.078, 4.014, 10.348], [1.72, 13.676, 9.229], [3.293, 12.925, 6.4], [9.345, 7.753, 6.643], [3.245, 1.414, 11.585], [13.319, 3.578, 6.249], [12.811, 4.716, 3.193], [8.149, 10.456, 0.405], [5.427, 4.699, 0.814], [2.738, 4.111, 13.051], [7.348, 5.922, 8.997], [0.259, 10.97, 5.201]], "Se": [[12.977, 2.647, 8.402], [7.213, 3.583, 14.124], [13.106, 7.755, 1.221], [12.189, 6.372, 12.449], [11.994, 0.957, 2.527], [11.61, 4.405, 1.189], [2.144, 4.701, 6.469], [12.384, 11.633, 5.156], [3.37, 7.685, 10.74], [0.437, 2.177, 5.047], [10.278, 14.18, 3.525], [3.211, 9.072, 0.518], [13.63, 6.931, 3.415], [14.267, 13.169, 0.414], [5.718, 0.756, 2.522], [12.236, 4.655, 9.402], [2.572, 9.793, 11.452], [6.666, 8.937, 12.0], [2.133, 1.319, 8.024], [3.721, 3.781, 2.202], [0.952, 10.385, 3.012], [6.221, 6.389, 2.285], [2.301, 7.173, 1.607], [13.813, 13.382, 8.568], [1.065, 13.194, 5.605], [0.959, 9.377, 6.818], [8.592, 5.51, 7.021], [10.696, 0.21, 5.89], [14.357, 5.715, 6.299], [2.304, 3.464, 10.781], [7.015, 3.645, 4.211], [12.736, 11.414, 0.156], [11.45, 10.145, 3.617], [6.226, 9.199, 14.296], [3.529, 14.236, 2.818], [12.438, 7.998, 8.551], [9.671, 5.562, 1.94], [10.112, 9.094, 0.729], [6.824, 11.208, 11.442], [11.389, 3.92, 4.94], [10.326, 3.089, 12.505], [5.358, 4.645, 9.338], [8.813, 5.958, 10.865], [6.611, 8.213, 8.848], [4.102, 0.746, 6.768], [7.565, 11.732, 2.322], [12.727, 12.965, 10.622], [0.761, 4.953, 14.076], [4.49, 5.731, 13.287], [9.191, 6.957, 0.164], [8.651, 11.822, 12.819], [6.1, 3.2, 11.105], [13.93, 13.976, 2.557], [3.153, 6.645, 7.306], [4.629, 11.716, 4.88], [9.202, 2.402, 8.818], [8.428, 0.247, 14.331], [1.373, 9.385, 13.405], [8.771, 9.093, 8.531], [5.38, 1.069, 10.523], [11.196, 9.859, 11.836], [13.637, 10.003, 8.34], [1.81, 13.898, 11.579], [0.353, 3.334, 2.971], [9.259, 0.568, 10.335], [3.37, 1.971, 13.893], [3.652, 12.209, 1.563], [8.429, 2.228, 1.24], [11.684, 7.747, 6.303], [3.261, 11.99, 8.598], [11.192, 11.221, 9.965], [9.687, 12.717, 6.804], [6.791, 14.279, 5.316], [11.182, 1.056, 11.546], [8.474, 8.741, 4.643], [5.343, 10.002, 6.444], [13.13, 8.446, 11.597], [13.874, 4.869, 11.992], [7.982, 2.051, 5.489], [4.779, 12.896, 14.044], [2.813, 7.36, 3.886], [6.143, 8.454, 4.929], [5.283, 4.657, 5.603], [1.767, 6.831, 9.267], [7.552, 13.569, 7.436]]}}, "run_times": ["melt and quench on a learned NEP in LAMMPS, and an anneal on PET-MAD-S 1.6, 6 runs (100 atoms): 834 to 2,710 s each on 4 vCPUs (AMD EPYC, Intel Xeon).", "r²SCAN+rVV10 relaxation in VASP, 6 runs (100 atoms): 252 to 1,054 s each on 16 vCPUs (AMD EPYC, Intel Xeon).", "r²SCAN response to a field in VASP, 4 runs (100 atoms): 1,170 to 2,705 s each on 16 vCPUs (AMD EPYC, Intel Xeon).", "r²SCAN+rVV10 force constants in VASP, 4 runs (100 atoms): 428 to 719 s each on 16 vCPUs (AMD EPYC, Intel Xeon).", "r²SCAN+rVV10 elastic constants in VASP, 6 runs (100 atoms): 674 to 1,394 s each on 16 vCPUs (AMD EPYC, Intel Xeon).", "HSE06 levels in VASP, 4 runs (100 atoms): 200 to 323 s each on 16 vCPUs (AMD EPYC).", "r²SCAN optical spectrum in VASP, 4 runs (100 atoms): 406 to 716 s each on 16 vCPUs (AMD EPYC, Intel Xeon)."]}